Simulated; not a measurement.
{"formula": "Sc2(CN2)3", "space_group": "R-3c", "property": "vacancy", "of": {"defect": "C vacancy", "charge": 0}, "method": {"name": "r²SCAN supercell, relaxed in a fixed cell", "program": "dft", "known_error": "In 25 pure metals the vacancy's energy was 0.3 eV from the measured one on average and up to 1.1 eV off, and five vacancies other than O's in compounds with a gap were 0.2 to 1.1 eV too low; no alloy or metallic compound was checked, and of magnetic compounds only two oxides, whose O vacancies were 0.3 and 0.9 eV too high."}, "notes": ["It is in a supercell of 66 atoms that repeats every 10.2 Å.", "In the compound the chemical potential of C is at most its element's, and wherever it is lower, the vacancy costs less by as much.", "Only the neutral defect was calculated, though in a crystal with a gap a charged one may cost less.", "The remaining notes are on the crystal's structure and ground state.", "The gap in r²SCAN is typically 20 to 30% too narrow, by our tests."], "structure": {"cell": {"a": 5.958, "c": 28.96}, "sites": [["Sc", "12c", 0, 0, 0.1649], ["C", "18e", 0.3026, 0, 0.25], ["N", "36f", 0.0011, 0.4021, 0.957]], "relaxed_in": "r²SCAN", "starting_structure": "a calculated one from the Materials Project"}, "values": {"formation_energy_with_its_atom_put_in_its_element_eV": 3.3, "the_same_with_no_atom_moved_eV": 8.27, "element_as": "graphite (space group P6_3/mmc)", "change_of_net_moment_muB": 2.0}, "ground_state": {"method": "r²SCAN", "program": "dft", "energy_above_hull_meV_per_atom": 0, "magnetic_order": "none"}, "notes_on_the_results": {"notes": ["Relaxing moves the nearest atoms: 2 N by 0.59 Å inwards on average. The distances that shorten by 0.4 Å or more, to under 3.6 Å, are 1 N–N from 2.44 to 1.22 Å, 2 N–Sc from 4.27 to 3.37 Å and 1 N–Sc from 4.06 to 3.58 Å.", "The crystal's gap in r²SCAN is 3.68 eV, and the vacancy leaves 2.0 electrons in it, about 2.2 eV above the valence band, and 2.0 empty states in it, about 3.3 eV above the valence band.", "A learned potential (PET-OMat) gave DFT its first guess, and found no other low minimum by pushing the atoms around this vacancy. From the undistorted crystal, DFT reached the same energy. A further starting structure for DFT had a new bond between two of the vacancy's anions. That gave no clearly lower form."]}, "run_times": {"this_property": ["The learned potential PET-OMat, relaxations of a supercell with a vacancy (65 atoms, 1 defect position): 77 s on 16 vCPUs (AMD EPYC).", "r²SCAN relaxation in a fixed cell, 7 runs (8 k-points): from 24 s (66 atoms, 6 steps) to 70 s (65 atoms, spin-polarised, 8 steps) on 16 vCPUs, summing to 5.6 min.", "r²SCAN single point, 14 runs (65 atoms, spin-polarised): from 20 s (8 k-points) to 63 s (3×3×3 k-mesh) on 16 vCPUs (AMD EPYC), summing to 6.8 min.", "r²SCAN single point, 2 runs (22 atoms): 7 s (24 k-points) and 13 s (81 k-points) on 4 vCPUs (AMD EPYC).", "Together these used 3.7 vCPU-hours.", "Its runs, timed or not, include those on the perfect crystal, but not any shared ones behind its element's energy."]}}